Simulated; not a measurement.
{"formula": "YAu2Sn", "space_group": "Fm-3m", "property": "Mössbauer parameters", "of": {"nucleus": "119Sn"}, "method": {"name": "r²SCAN", "program": "dft", "known_error": "In our tests its isomer shifts missed 27 measured ones by 0.12 mm/s on average, and its splittings were typically a quarter off, and too large for tin(II)."}, "notes": ["The parameters are for atoms at rest. Velocities are for the γ ray of 23.87 keV.", "The isomer shift is against CaSnO₃ or SnO₂, from the density at the nucleus by a straight line that is fitted to the measured shifts of 27 sites. How well it ranks similar crystals hasn't been tested.", "The values leave out spin–orbit coupling."], "values": {"sites": {"Sn": {"isomer_shift_mm_per_s": 2.1, "quadrupole_splitting_mm_per_s": 0}}}, "structure": {"cell": {"a": 6.999}, "sites": [["Y", "4a", 0, 0, 0], ["Au", "8c", 0.25, 0.25, 0.25], ["Sn", "4b", 0.5, 0.5, 0.5]], "relaxed_in": "r²SCAN", "starting_structure": "a calculated one from the Materials Project"}, "ground_state": {"method": "r²SCAN", "program": "dft", "energy_above_hull_meV_per_atom": 55, "magnetic_order": "none"}, "notes_on_the_results": {"notes": ["By Löwdin's projections, Sn's valence shell holds 1.56 s and 3.05 p electrons. These counts move charge from anions to cations, so they compare only between sites with like neighbours, and to about 0.03 electron. In a few test crystals an s electron was worth about +3.6 mm/s of shift, and a p electron −0.4."]}, "run_times": {"this_property": ["r²SCAN single point with electric field gradients, 2 runs (4 atoms): 11 s (17×17×17 k-mesh) and 21 s (23×23×23 k-mesh) on 4 vCPUs (AMD EPYC).", "r²SCAN single point (4 atoms, 14×14×14 k-mesh): 10 s on 4 vCPUs (AMD EPYC).", "Together these used 2.8 vCPU-minutes."]}}